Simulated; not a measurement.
{"formula": "Na3Mg2RhO6", "space_group": "C2/m", "property": "magnetic ground state among collinear orders", "method": {"name": "r²SCAN", "program": "dft", "known_error": "On insulators without a U in our tests, it told rightly whether a magnet has a net moment or is an antiferromagnet in 124 of 135, missed measured ordered moments by 0.4 μB on average, and gave an order to 9 of 22 that really have none. Its competing phases and elements may have used any of our builds. Put on one zero, their energies agreed within 0.13 meV per atom in nine of ten, but about one magnetic run in fifty ended in another state."}, "notes": ["The moments are spins alone, and a site's is that within a sphere whose radius is about 0.4 of its atom's shortest bond. That holds only a third to three quarters of a 4d or 5d ion's spin.", "A label such as O1 counts that element's sites, in the structure's order."], "caution": "Some of these results are doubtful; see the notes after them.", "values": {"magnetic_order": "antiferromagnetic", "kind_of_order_is_decided_in_this_method": false, "net_moment_μB_per_formula_unit": 0.0, "site_moments_μB": {"Rh": [0.96, -0.96], "O1": [0.17, -0.17], "O2": [0.09, -0.09]}, "list_of_orders": [{"order": "the ground state's order (spins opposed in none of the Rh–Rh pairs at 5.24 Å, none at 5.27 Å and all at 5.59 Å)", "energy_meV_per_magnetic_atom": -3.7}, {"order": "parallel spins", "energy_meV_per_magnetic_atom": 0}, {"order": "spins opposed in half of the Rh–Rh pairs at 5.24 Å, 1/4 at 5.27 Å and half at 5.59 Å", "energy_meV_per_magnetic_atom": 8.7}, {"order": "spins opposed in all of the Rh–Rh pairs at 5.24 Å, half at 5.27 Å and all at 5.59 Å", "energy_meV_per_magnetic_atom": 17.7}]}, "structure": {"cell": {"a": 5.24, "b": 9.146, "c": 5.587, "beta": 108.26}, "sites": [["Na", "2a", 0, 0, 0], ["Na", "4g", 0, 0.3303, 0], ["Mg", "4h", 0, 0.1686, 0.5], ["Rh", "2d", 0, 0.5, 0.5], ["O", "4i", 0.254, 0, 0.7], ["O", "8j", 0.2276, 0.3401, 0.7051]], "relaxed_in": "r²SCAN", "starting_structure": "a calculated one from the Alexandria database"}, "ground_state": {"method": "r²SCAN", "program": "dft", "energy_above_hull_meV_per_atom": 0}, "notes_on_the_results": {"notes": ["By their coarse meshes of k-points, the list's energies can be several meV off.", "The magnetic order is undecided, since the lowest states are too close to rank with confidence. One of them has a net moment of 2.0 μB per formula unit, and the values are for another. Spins are parallel out to 5.27 Å, and opposed in all of the Rh–Rh pairs at 5.59 Å and in all at 6.35 Å. The spins form alternating (001) layers, 5.3 Å apart.", "This is the lowest state found from eight collinear starts. The list's distances and energies, per Rh, are from rougher runs with fewer k-points, on the structure relaxed from parallel spins. With the full k-points, and relaxed only where that promised a gain, this state lies 3.5 meV per Rh below parallel spins. Relaxing this order promised next to no gain, so its structure is the one to which the parallel start relaxed. The list leaves out further states, from +22 up.", "Without a U, the gap in r²SCAN of a compound with moments on an open d shell can be several times too narrow.", "The ground state leaves out spin–orbit coupling, which is strong on Rh, and can change or remove the moments, and with them the order and any gap."]}}